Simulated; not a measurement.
{"property": "segregation of a dopant, solute or vacancy to a planar fault", "host": "Au", "host_structure": "fcc", "fault": "coherent twin boundary on (1 1 1)", "guest": "Zn on a site of Au", "series": ["Guests on sites of Au at the coherent twin boundary on (1 1 1) in fcc Au"], "definition": "A segregation energy is that of the cell with the guest at a site, less that with it at the reference, 7.2 Å from the fault's middle. A negative one means that the fault binds the guest.", "method": "r²SCAN in VASP 6.6.1, with plane waves and PAW, in a fixed periodic cell of 168 sites, in which the faults lie 17 Å apart and the guest 10.1 Å from its images. The learned potential PET-MAD, which knows no charge, relaxed 12 starts, with the guest or its neighbours pushed off each site. r²SCAN relaxed every atom, from each ideal site, with no shake to break a start's symmetry. It took the PAW files Au and Zn, and our own optimiser moved the atoms. Any Bader charges are critic2's, on VASP's grid, and any moments are within the PAW spheres. The plane waves had a cutoff of 350 eV, with Gaussian smearing of 0.2 eV, and energies are taken to zero width. It was relaxed on 4×4×1 k-points, and its energy is on 6×6×2. Each final structure was run with and without spin, on the coarser mesh, and the lower state kept. PBEsol and RPBE repeated the main sites as single points on r²SCAN's structures, at 350 and 350 eV. The structures were scaled by 0.989 for PBEsol and 1.017 for RPBE, which brings the pure host to that functional's own volume. There is no spin–orbit coupling, and no vibration or temperature. Neighbours are listed out to 3.56 Å, or to 1.22 times the nearest one's distance if that is more. The clean fault's and the perfect crystal's values are from smaller cells, with their own meshes and cutoffs.", "known_errors": "No segregation energy has been checked directly. The changes that they imply in an intrinsic fault's energy missed their check against four measured alloys of Cu and Ag, with 5 to 10% of solute: all fell, as measured, but the median error was 75% (8 mJ/m²), and the three of Cu fell too far. Wider or longer cells, or denser k-meshes, moved the energies of ten substitutional solutes in nonmagnetic elemental metals by 0.005 eV (5%) on average, and at most by 0.02. Larger cells weren't tried in compounds. A search with three times the starts and no symmetry changed one of 13 cases drawn at random, none of them an interstitial, by over 0.01 eV. That was Ni in TiN, by 0.06, which can leave its site in several directions. A metal's expansion is an estimate, corrected by the finer mesh's stress and a guessed stiffness, and can differ by 0.05 Å from its relaxed structure's. Any checks and tests that are quoted were made in another program, our DFT code, on like cells. On six nonmagnetic solutes in metals, the two programs' segregation energies differed on average by 0.005 eV (6%) in r²SCAN, and 0.006 (9%) in PBEsol and RPBE.", "segregation_energy_on_the_site_nearest_the_fault's_middle_eV": {"r2SCAN": -0.01, "PBEsol": -0.015, "RPBE": -0.011}, "agreement": "A method is within 0.01 of zero, so the sign is unsure. They span 0.005, or 42% of their mean size.", "sites": [{"height_ang": 0.0, "segregation_energy_eV": {"r2SCAN": -0.01, "PBEsol": -0.015, "RPBE": -0.011}, "r2SCAN": {"without_the_guest": {"stacking": "hexagonal", "neighbours_ang": "6 Au at 2.918, 6 Au at 2.928"}, "neighbours_ang": "12 Au at 2.875", "move_off_the_site_ang": 0.0, "bader_charge_e": 0.7, "segregation_on_the_coarser_mesh_eV": -0.011}}, {"height_ang": -2.39, "segregation_energy_eV": {"r2SCAN": -0.004, "PBEsol": -0.01, "RPBE": -0.005}, "r2SCAN": {"without_the_guest": {"stacking": "cubic", "neighbours_ang": "9 Au at 2.918, 3 Au at 2.928"}, "neighbours_ang": "12 Au at 2.876", "move_off_the_site_ang": 0.01, "bader_charge_e": 0.7, "segregation_on_the_coarser_mesh_eV": -0.005}}, {"height_ang": -4.78, "segregation_energy_eV": {"r2SCAN": -0.004}, "r2SCAN": {"without_the_guest": {"stacking": "cubic", "neighbours_ang": "12 Au at 2.918"}, "neighbours_ang": "6 Au at 2.871, 6 Au at 2.876", "move_off_the_site_ang": 0.0, "bader_charge_e": 0.7, "segregation_on_the_coarser_mesh_eV": -0.006}}, {"height_ang": -7.16, "role": "the reference", "stands_at_eV": 0.0, "r2SCAN": {"without_the_guest": {"stacking": "cubic", "neighbours_ang": "12 Au at 2.918"}, "neighbours_ang": "6 Au at 2.870, 6 Au at 2.877", "move_off_the_site_ang": 0.0, "bader_charge_e": 0.7}}], "change_in_the_fault's_energy_for_each_percent_of_those_sites_mJ_per_m2": {"about": "It's an estimate for dilute guests spread at random, with no segregation. One part sums the energies on the 3 atomic planes of Au nearest the fault, and is uncertain by about 0.3, from the reference alone. The other is from the clean fault's energies in our DFT code under biaxial strains of ±2%, as each per cent changes the lattice by −0.056%, taken as alike along all axes.", "r2SCAN": -0.9, "its_parts": {"from_the_sites": -0.4, "from_the_lattice": -0.4}}, "relaxation_volume_at_the_reference_from_the_cell's_pressure_r2SCAN_ang3": -3.0, "clean_fault_r2SCAN": {"energy_mJ_per_m2": 14.7, "expansion_along_the_normal_ang": 0.02, "volume_for_each_site_ang3": 17.6}, "perfect_crystal_r2SCAN": {"space_group": "Fm-3m (225)", "unstrained_cell_to_which_the_indices_refer": {"a_ang": 4.127, "b_ang": 4.127, "c_ang": 4.127, "alpha": 90.0, "beta": 90.0, "gamma": 90.0}, "bulk_modulus_at_fixed_shape_and_sites_GPa": 155}, "structures_r2SCAN": {"about": "The atoms are those nearest the guest, in Å from it, with z along the fault's normal.", "cell_ang": [[8.754, -5.054, 0.0], [0.0, 10.108, 0.0], [0.0, 0.0, 33.417]], "at_a_height_of_0.0_ang": ["Zn 0.000 0.000 0.000", "Au 1.437 0.830 -2.347", "Au 1.437 0.830 2.347", "Au 0.000 -1.660 -2.347", "Au 0.000 -1.660 2.347", "Au -1.437 0.830 -2.347", "Au -1.437 0.830 2.347", "Au 1.433 2.493 0.000", "Au 2.876 -0.006 0.000", "Au -1.443 -2.487 0.000", "Au 1.443 -2.487 0.000", "Au -2.876 -0.006 0.000", "Au -1.433 2.493 0.000", "Au -2.926 -1.689 -2.392", "Au -2.926 -1.689 2.392", "Au 2.926 -1.689 -2.392", "Au 2.926 -1.689 2.392", "Au 0.000 3.378 -2.392", "Au 0.000 3.378 2.392", "Au -1.456 -0.841 -4.758", "Au 4.370 2.523 0.000", "Au -1.456 -0.841 4.758", "Au 1.456 -0.841 -4.758", "Au 1.456 -0.841 4.758", "Au 0.000 -5.046 0.000", "Au -4.370 2.523 0.000", "Au 0.000 1.682 -4.758", "Au 0.000 1.682 4.758", "Au 2.912 3.366 -2.387", "Au 2.912 3.366 2.387"], "at_the_reference": ["Zn 0.000 0.000 0.000", "Au -1.437 -0.830 2.339", "Au 1.437 -0.830 2.339", "Au 0.000 1.660 2.339", "Au 1.437 0.830 -2.344", "Au 0.000 -1.659 -2.344", "Au -1.437 0.830 -2.344", "Au 1.438 2.491 -0.003", "Au 2.877 0.000 -0.003", "Au -1.438 -2.491 -0.003", "Au 1.438 -2.491 -0.003", "Au -2.877 0.000 -0.003", "Au -1.438 2.491 -0.003", "Au 2.927 1.690 2.381", "Au 0.000 -3.380 2.381", "Au -2.927 1.690 2.381", "Au -2.927 -1.690 -2.387", "Au 2.927 -1.690 -2.387", "Au 0.000 3.380 -2.387", "Au 1.456 0.841 4.746", "Au 0.000 -1.681 4.746", "Au -1.456 0.841 4.746", "Au -1.456 -0.841 -4.751", "Au 1.456 -0.841 -4.751", "Au 0.000 1.681 -4.751", "Au -4.370 -0.838 2.368", "Au -2.911 -3.365 2.368", "Au 2.911 -3.365 2.368", "Au 4.370 -0.838 2.368", "Au -1.459 4.203 2.368"]}, "run_times": ["r²SCAN relaxation of the perfect crystal, in VASP (1 atoms): 424 s on 16 vCPUs (AMD EPYC).", "r²SCAN relaxation of a fault, with single points of it and of the perfect crystal, in VASP (14 atoms): 2,223 s on 32 vCPUs (AMD EPYC).", "a search of a guest's sites and forms on the learned potential PET-MAD (168 atoms): 50 s on 16 vCPUs (AMD EPYC).", "r²SCAN runs of the wide cell without a guest, in VASP, 2 runs (168 atoms): 7,318 to 20,557 s each on 32 vCPUs (AMD EPYC).", "r²SCAN relaxation and single point of a guest at one site, in VASP, 4 runs (168 atoms): 14,058 to 31,284 s each on 32 vCPUs (AMD EPYC, Intel Xeon).", "PBEsol search for the perfect crystal's volume, in VASP (1 atoms): 59 s on 16 vCPUs (Intel Xeon).", "PBEsol single points on r²SCAN's structures, in VASP, 3 runs (168 atoms): 6,197 to 11,183 s each on 32 vCPUs (AMD EPYC).", "RPBE search for the perfect crystal's volume, in VASP (1 atoms): 77 s on 16 vCPUs (Intel Xeon).", "RPBE single points on r²SCAN's structures, in VASP, 3 runs (168 atoms): 6,839 to 10,570 s each on 32 vCPUs (AMD EPYC)."]}